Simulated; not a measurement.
{"title": "Si₃H₈(g) → Si₂H₅* + SiH₃*, at two neighbouring atoms of a step's edge (bare Si and bare Si) on otherwise H-covered Si(001)-2×1 with unrebonded SB steps", "sort": "dissociative adsorption", "process": "epitaxy on Si from the vapour, or its doping, pretreatment or contamination", "equation": "Si₃H₈(g) → Si₂H₅* + SiH₃*", "surface": "H-covered Si(001)-2×1 with unrebonded SB steps: a strip of the top layer, three dimers long, that repeats every eight surface spacings. The steps cross its dimer rows, and each atom of their edges keeps a dangling bond. Each dangling bond bears H, except at the reacting site. The site is two neighbouring atoms of a step's edge (Si and Si), which are bare. What it costs to uncover a site isn't counted. In the equation, * marks a group on the surface.", "molecules": ["trisilane"], "series": [{"series": "dissociative adsorption, as the face changes (reaction: Si₃H₈(g) → Si₂H₅* + SiH₃*; crystal: Si; cover of the other sites: H)", "what_changes": "the face", "here": "(001)-2×1 with unrebonded SB steps, at two neighbouring atoms of a step's edge (bare Si and bare Si)"}, {"series": "dissociative adsorption, as the reaction changes (crystal: Si; face: (001)-2×1 with unrebonded SB steps; cover of the other sites: H; at two neighbouring atoms of a step's edge (bare Si and bare Si))", "what_changes": "the reaction", "here": "Si₃H₈(g) → Si₂H₅* + SiH₃*"}], "method": {"slab": "The slab has 7 atomic layers, and was built at the bulk's r²SCAN+rVV10 lattice constants. Its lowest two layers are held, as is the underside's ending of H. The top's reconstruction and cover were chosen, and weren't tested against others. For this record DFT relaxed all but the 128 held atoms of the slab's 302 (Si₂₀₄H₉₈), in a periodic cell of 15.37 by 30.75 Å at 90° (4.73 nm²) that is 27.5 Å high.", "dft": "Plane-wave PAW DFT in our DFT code, with a cutoff of 510 eV (around which the plane waves fade out), the single k-point (0.25, 0.25), Gaussian smearing of 0.02 eV and a dipole correction. Each gas is one molecule in a box, at the same cutoff. Structures were converged on r²SCAN+rVV10's own forces, to 0.03 eV/Å unless a doubt says otherwise, by our optimiser, in which a learned potential only chooses the next point. Each energy is then a single point with a search for lower electronic states, magnetic ones included. The values in HSE06-D3(BJ), rev-vdW-DF2 and RPBE are such single points on r²SCAN+rVV10's structures, and not those methods' own minima or saddles. RPBE has no dispersion term, so can put a state that dispersion binds, as it does a large adsorbed molecule, far too high.", "search": "Paths were searched with the potential PET-MAD (PET-MAD-S 1.6, learned from r²SCAN without spin), with D3(BJ) added. From 2 choices of reacting atoms it relaxed 108 poses with the bonds half made, tried to climb from 17 of them to saddles, and drove the bonds from 10 other starts, and found 7 paths, repeats included. DFT puts this surface lowest with parallel spins on its two bare atoms, but the potential knows no spin and searched on the closed shell's structure, so a radical's route could have been missed. 2 of the lowest paths were then tried in DFT. The record gives one that runs downhill from the gas if there is one, and otherwise the lowest, preferring those without side reactions. Each saddle has a negative curvature in DFT, and was followed down on both sides. A lower path, or another reaction altogether, may exist. Any barrier between the gas and the path's start wasn't searched for in DFT.", "zero_point_terms": "They are harmonic, from the vibrations of 20 atoms at and around the reacting bonds, with all the others held. Each is for r²SCAN+rVV10's own states, and needn't suit a method whose value is between others."}, "known_errors": ["This sort of step missed our check against measurements. Against 3 measured activation energies of hydrides' and HCl's sticking on Si(001) and Ge(001), with zero-point terms added and the lowest of our mechanisms for each, r²SCAN+rVV10 was off by 0.33 eV on average (98% of their mean size), and too low in each. On the same structures the error was 0.26 eV (77%) in HSE06-D3(BJ), 0.21 eV (62%) in rev-vdW-DF2, 0.19 eV (57%) in RPBE. An apparent activation energy of sticking is only a rough measure of the saddle's energy from the gas.", "In 94 random steps of this kind, a second search with two to four times the tries found a path more than 0.1 eV lower, or one with no barrier, in 6, where barriers averaged 1.0 eV. Six slower ones hadn't ended, and neither search can find a mechanism that wasn't among its routes.", "On our structures, mostly of non-metals, VASP's single points repeated 133 of r²SCAN+rVV10's barriers to 0.008 eV on average (1% of their mean size), and 159 reaction energies to 0.012 eV (1%). A finer k-mesh moved such values by under 0.01 eV on average (under 1%), and by 0.17 eV at most.", "Energies are electronic ones, extrapolated to no smearing, with no zero-point, thermal or entropy terms and no spin–orbit coupling. They hold for this slab and coverage, and the slab's size wasn't varied for this case."], "doubts": ["Some of these results are doubtful; see the notes after them."], "reacting_bonds": {"site_and_mechanism": "Si₂H₅ goes to a surface Si atom and SiH₃ to the other", "bonds_to_form": ["Si303–Si28", "Si304–Si27"], "bonds_to_break": ["Si303–Si304"]}, "outcome": "One saddle was found on the path.", "values": [{"quantity": "barrier", "definition": "The energy of the saddle less that of the path's start.", "eV": {"r²SCAN+rVV10": 0.59, "HSE06-D3(BJ)": 0.62, "rev-vdW-DF2": 0.41, "RPBE": 0.65}, "agreement": "The slab's 3 methods with dispersion span 0.21 eV, or 36% of r²SCAN+rVV10's value.", "zero_point_term_to_add_eV": {"r²SCAN+rVV10": -0.03}}, {"quantity": "saddle's energy from the gas", "definition": "The energy of the saddle less that of the reactants apart. It's negative where the saddle lies below the gas's level.", "eV": {"r²SCAN+rVV10": 0.13, "HSE06-D3(BJ)": -0.13, "rev-vdW-DF2": -0.08, "RPBE": 1.15}, "agreement": "The slab's 3 methods with dispersion disagree on the sign, and span 0.26 eV, or 200% of r²SCAN+rVV10's value. RPBE, without dispersion, has the same sign as r²SCAN+rVV10.", "zero_point_term_to_add_eV": {"r²SCAN+rVV10": 0.0}}, {"quantity": "reverse barrier", "definition": "The energy of the saddle less that of the path's end.", "eV": {"r²SCAN+rVV10": 2.6, "HSE06-D3(BJ)": 2.68, "rev-vdW-DF2": 2.41, "RPBE": 2.5}, "agreement": "The slab's 3 methods with dispersion span 0.27 eV, or 10% of r²SCAN+rVV10's value.", "zero_point_term_to_add_eV": {"r²SCAN+rVV10": -0.07}}, {"quantity": "largest rise", "definition": "Each method's own largest rise from one state to a later one, between the reactants and the products, among the states that it calculated. In r²SCAN+rVV10 it's from the path's start to the saddle.", "eV": {"r²SCAN+rVV10": 0.59, "HSE06-D3(BJ)": 0.62, "rev-vdW-DF2": 0.41, "RPBE": 1.15}, "agreement": "The slab's 3 methods with dispersion span 0.21 eV, or 36% of r²SCAN+rVV10's value.", "zero_point_term_to_add_eV": {"r²SCAN+rVV10": -0.03}}, {"quantity": "adsorption energy", "definition": "The energy of the path's start less that of the reactants apart. It's negative where the gas binds, before it reacts. Only places near the reacting sites were searched.", "eV": {"r²SCAN+rVV10": -0.47, "HSE06-D3(BJ)": -0.76, "rev-vdW-DF2": -0.49, "RPBE": 0.5}, "agreement": "The slab's 3 methods with dispersion agree on the sign, and span 0.29 eV, or 62% of r²SCAN+rVV10's value. RPBE, without dispersion, has the opposite sign to r²SCAN+rVV10.", "zero_point_term_to_add_eV": {"r²SCAN+rVV10": 0.03}}, {"quantity": "reaction energy", "definition": "The energy of the path's end less that of the reactants apart. It's negative where the step releases energy. The product is the minimum in which this path ends, and may not be the lowest.", "eV": {"r²SCAN+rVV10": -2.47, "HSE06-D3(BJ)": -2.81, "rev-vdW-DF2": -2.5, "RPBE": -1.34}, "agreement": "The slab's 3 methods with dispersion agree on the sign, and span 0.34 eV, or 14% of r²SCAN+rVV10's value. RPBE, without dispersion, has the same sign as r²SCAN+rVV10.", "zero_point_term_to_add_eV": {"r²SCAN+rVV10": 0.07}}], "rate_constants": {"about": "log₁₀ of rates in s⁻¹ over one saddle at one site, by harmonic transition-state theory. Each takes its method's energies, and r²SCAN+rVV10's quantum vibrations of the atoms that the zero-point terms cover, with those under 50 cm⁻¹ raised to that. The spread is that of the methods with dispersion. It isn't the whole error, since tunnelling, other paths, anharmonic motion and the other atoms' entropy are left out. None is given where a barrier is too low for the theory, or from a molecule that the method binds by under 3kT. They haven't been checked against measurements, and aren't rates of growth or etching.", "tables": [{"of": "From the gas over the saddle. It's for a free site and an ideal gas at 1 Torr, and holds while adsorbed molecules mostly desorb again. None is given where they would mostly fill the site.", "rates": [{"celsius": 400, "log10_per_second": {"r²SCAN+rVV10": -1.1, "HSE06-D3(BJ)": 0.9, "rev-vdW-DF2": 0.5, "RPBE": -8.8}, "spread_in_decades": 2.0}, {"celsius": 600, "log10_per_second": {"r²SCAN+rVV10": -0.7, "HSE06-D3(BJ)": 0.8, "rev-vdW-DF2": 0.5, "RPBE": -6.6}, "spread_in_decades": 1.5}, {"celsius": 800, "log10_per_second": {"r²SCAN+rVV10": -0.4, "HSE06-D3(BJ)": 0.8, "rev-vdW-DF2": 0.6, "RPBE": -5.2}, "spread_in_decades": 1.2}, {"celsius": 1000, "log10_per_second": {"r²SCAN+rVV10": -0.2, "HSE06-D3(BJ)": 0.9, "rev-vdW-DF2": 0.7, "RPBE": -4.2}, "spread_in_decades": 1.1}]}, {"of": "From the path's start over the saddle. The molecule can desorb instead, so this doesn't rank gases by how readily they react.", "rates": [{"celsius": 400, "log10_per_second": {"r²SCAN+rVV10": 7.6, "HSE06-D3(BJ)": 7.3, "rev-vdW-DF2": 8.9, "RPBE": null}, "spread_in_decades": 1.6}, {"celsius": 600, "log10_per_second": {"r²SCAN+rVV10": 8.5, "HSE06-D3(BJ)": 8.4, "rev-vdW-DF2": 9.6, "RPBE": null}, "spread_in_decades": 1.2}, {"celsius": 800, "log10_per_second": {"r²SCAN+rVV10": 9.2, "HSE06-D3(BJ)": 9.0, "rev-vdW-DF2": 10.0, "RPBE": null}, "spread_in_decades": 1.0}, {"celsius": 1000, "log10_per_second": {"r²SCAN+rVV10": 9.6, "HSE06-D3(BJ)": 9.5, "rev-vdW-DF2": 10.3, "RPBE": null}, "spread_in_decades": 0.8}]}, {"of": "Backwards from the path's end over the saddle.", "rates": [{"celsius": 400, "log10_per_second": {"r²SCAN+rVV10": -6.0, "HSE06-D3(BJ)": -6.6, "rev-vdW-DF2": -4.6, "RPBE": -5.2}, "spread_in_decades": 2.0}, {"celsius": 600, "log10_per_second": {"r²SCAN+rVV10": -1.6, "HSE06-D3(BJ)": -2.0, "rev-vdW-DF2": -0.5, "RPBE": -1.0}, "spread_in_decades": 1.5}, {"celsius": 800, "log10_per_second": {"r²SCAN+rVV10": 1.2, "HSE06-D3(BJ)": 0.8, "rev-vdW-DF2": 2.1, "RPBE": 1.7}, "spread_in_decades": 1.3}, {"celsius": 1000, "log10_per_second": {"r²SCAN+rVV10": 3.1, "HSE06-D3(BJ)": 2.8, "rev-vdW-DF2": 3.8, "RPBE": 3.5}, "spread_in_decades": 1.0}]}]}, "states": {"about": "All of these are r²SCAN+rVV10's, unless a key names another method. An atom's number is its place in the cell, and a bonded neighbour is any atom within about 1.3 times the sum of the covalent radii, which at a saddle can be a mere contact. Energies count from the surface before the step, with any arriving gas far away. An imaginary wavenumber is from DFT's curvature along a direction that the optimiser's model gave, so its size is a lower limit. Stiff vibrations are the harmonic ones above 1300 cm⁻¹, of the atoms around the reacting bonds alone. Bader's charges are left out where their basins were doubtful, and on a slab with covalent bonds between like atoms, where their signs can mislead. Löwdin's are on another scale, and are too positive by the electrons that their orbitals miss, as their mean shows. Atoms' moments are Hirshfeld's. A slab's gap and edges are those of the whole thin slab at its k-points, surface states and underside included, so they aren't the material's own. Those points omit Γ, so they can overstate even the slab's gap, and serve only to compare states. Where a molecule has no bound empty level, its LUMO is a state of its box. The dipole is the whole cell's, and is positive where its positive end is on top.", "in_order": [{"state": "the surface before the step", "is": "a minimum", "stiff_vibrations_per_cm": [2158, 2165], "bonded_neighbours_Å": {"Si27": "Si59 2.32, Si3 2.34, Si58 2.35", "Si28": "Si59 2.32, Si4 2.34, Si60 2.35"}, "loewdin_charges_e": {"Si27": 0.01, "Si28": 0.01, "mean of all atoms": 0.04}, "moments_muB": {"cell": -2.0, "Si27": -0.59, "Si28": -0.59}, "gap_eV": {"r²SCAN+rVV10": 1.11, "HSE06-D3(BJ)": 1.45}, "band_edges_from_the_vacuum_eV": {"r²SCAN+rVV10": {"highest_filled": -5.06, "lowest_empty": -3.95}, "HSE06-D3(BJ)": {"highest_filled": -5.25, "lowest_empty": -3.8}}, "dipole_e_Å": 0.43}, {"state": "the arriving gas", "is": "a molecule of Si₃H₈", "lengths_Å": {"Si303–Si304": 2.34}, "stiff_vibrations_per_cm": [2191, 2198, 2209, 2213, 2217, 2218, 2220, 2222], "bonded_neighbours_Å": {"Si303": "H313 1.49, H312 1.49, Si304 2.34, Si308 2.34", "Si304": "H305 1.48, H307 1.49, H306 1.49, Si303 2.34"}, "loewdin_charges_e": {"Si303": 0.24, "Si304": 0.4, "mean of all atoms": 0.05}, "homo_lumo_gap_eV": {"r²SCAN+rVV10": 6.35, "HSE06-D3(BJ)": 6.88}}, {"state": "the path's start", "is": "a minimum", "energy_eV": -0.47, "lengths_Å": {"Si303–Si28": 3.39, "Si304–Si27": 4.24, "Si303–Si304": 2.35}, "bonded_neighbours_Å": {"Si27": "Si59 2.33, Si3 2.34, Si58 2.35", "Si28": "Si59 2.32, Si4 2.34, Si60 2.35", "Si303": "H312 1.49, H313 1.49, Si308 2.34, Si304 2.35", "Si304": "H307 1.49, H306 1.49, H305 1.49, Si303 2.35"}, "loewdin_charges_e": {"Si27": 0.01, "Si28": 0.01, "Si303": 0.21, "Si304": 0.37, "mean of all atoms": 0.04}, "moments_muB": {"cell": -2.0, "Si27": -0.58, "Si28": -0.5}, "gap_eV": {"r²SCAN+rVV10": 1.04, "HSE06-D3(BJ)": 1.37}, "dipole_e_Å": 0.41}, {"state": "the saddle", "is": "a saddle", "energy_eV": 0.13, "lengths_Å": {"Si303–Si28": 2.51, "Si304–Si27": 3.19, "Si303–Si304": 2.49}, "angles_deg": {"Si304–Si303–Si28": 81, "Si303–Si304–Si27": 121}, "imaginary_wavenumber_per_cm": 359, "bonded_neighbours_Å": {"Si27": "Si3 2.35, Si59 2.35, Si58 2.38", "Si28": "Si4 2.35, Si60 2.37, Si59 2.37, Si303 2.51", "Si303": "H312 1.49, H313 1.50, Si308 2.42, Si304 2.49, Si28 2.51", "Si304": "H307 1.47, H306 1.48, H305 1.49, Si303 2.49"}, "loewdin_charges_e": {"Si27": -0.06, "Si28": 0.04, "Si303": 0.2, "Si304": 0.42, "mean of all atoms": 0.04}, "moments_muB": {"cell": 0.0, "Si27": -0.29, "Si28": 0.11}, "gap_eV": {"r²SCAN+rVV10": 0.62, "HSE06-D3(BJ)": 0.87}, "dipole_e_Å": 0.56}, {"state": "the path's end", "is": "a minimum", "energy_eV": -2.47, "lengths_Å": {"Si303–Si28": 2.35, "Si304–Si27": 2.34, "Si303–Si304": 5.02}, "bonded_neighbours_Å": {"Si27": "Si304 2.34, Si59 2.35, Si3 2.36, Si58 2.36", "Si28": "Si303 2.35, Si59 2.36, Si4 2.36, Si60 2.37", "Si303": "H312 1.49, H313 1.50, Si308 2.34, Si28 2.35", "Si304": "H307 1.48, H305 1.49, H306 1.49, Si27 2.34"}, "loewdin_charges_e": {"Si27": -0.02, "Si28": 0.0, "Si303": 0.23, "Si304": 0.4, "mean of all atoms": 0.04}, "gap_eV": {"r²SCAN+rVV10": 1.97, "HSE06-D3(BJ)": 2.43}, "dipole_e_Å": 0.42}]}, "structures": {"about": "Positions in Å of the reacting groups and the atoms that hold them, with the vacuum along +z. The slab is periodic in its plane, so two bonded atoms may be printed a cell apart. The minima and saddles are r²SCAN+rVV10's.", "the path's start": "Si3 8.40 15.39 15.01; Si4 10.81 15.41 15.01; Si27 7.76 13.53 13.74; Si28 11.46 13.58 13.71; Si58 5.76 13.48 12.50; Si59 9.60 13.38 12.34; Si60 13.47 13.48 12.50; Si303 12.76 11.69 16.22; Si304 10.42 11.62 16.44; H305 10.04 10.56 17.41; H306 9.93 12.92 16.96; H307 9.72 11.34 15.16; Si308 13.75 10.24 17.77; H309 15.23 10.36 17.74; H310 13.27 10.57 19.14; H311 13.37 8.84 17.45; H312 13.19 11.27 14.86; H313 13.26 13.08 16.44", "the saddle": "Si3 8.39 15.43 14.99; Si4 10.79 15.47 15.00; Si27 7.77 13.45 13.88; Si28 11.50 13.58 13.80; Si58 5.81 13.47 12.54; Si59 9.60 13.39 12.40; Si60 13.47 13.50 12.50; Si303 12.16 12.03 15.66; Si304 9.68 11.74 15.76; H305 9.14 10.82 16.80; H306 9.44 13.14 16.17; H307 9.41 11.24 14.41; Si308 12.09 10.71 17.69; H309 13.50 10.59 18.14; H310 11.31 11.45 18.71; H311 11.50 9.36 17.51; H312 13.12 11.18 14.90; H313 12.89 13.15 16.33", "the path's end": "Si3 8.41 15.47 14.97; Si4 10.81 15.46 14.97; Si27 7.71 13.53 13.82; Si28 11.50 13.51 13.84; Si58 5.76 13.51 12.49; Si59 9.61 13.31 12.44; Si60 13.45 13.51 12.49; Si303 12.28 12.24 15.65; Si304 7.27 12.06 15.59; H305 6.17 11.12 15.25; H306 6.82 12.90 16.73; H307 8.46 11.29 16.02; Si308 10.95 11.71 17.51; H309 11.86 11.64 18.68; H310 9.95 12.78 17.75; H311 10.27 10.41 17.36; H312 13.09 11.07 15.23; H313 13.27 13.24 16.17"}, "notes_on_the_results": {"doubts": ["The total spin changes between the path's start and the saddle. The crossing between the spin states wasn't calculated, and may lie higher or slow the step."]}, "run_times": ["relaxations with the learned potential PET-MAD and D3(BJ) (302 atoms): 51 s on 8 vCPUs (AMD EPYC).", "r²SCAN+rVV10 relaxation in our DFT code, with the learned potential PET-MAD choosing the steps, 2 runs (302 atoms): 612 to 679 s each on 16 vCPUs (AMD EPYC).", "a run of our DFT code that needed more memory (302 atoms): 257 s on 16 vCPUs (AMD EPYC).", "r²SCAN+rVV10 single point in our DFT code, with a search for lower electronic states, 8 runs (302 to 313 atoms): 353 to 890 s each on 32 vCPUs (AMD EPYC).", "r²SCAN+rVV10 single point in our DFT code, with a search for lower electronic states (302 atoms): 1,069 s on 16 vCPUs (AMD EPYC).", "search for the step's paths with the learned potential PET-MAD and D3(BJ) (313 atoms): 12,345 s on 16 vCPUs (Intel Xeon).", "r²SCAN+rVV10 relaxation in our DFT code, with the learned potential PET-MAD choosing the steps, 4 runs (302 to 313 atoms): 703 to 1,152 s each on 32 vCPUs (AMD EPYC, Intel Xeon).", "r²SCAN+rVV10 relaxation of a molecule in our DFT code, with the learned potential PET-MAD choosing the steps (11 atoms): 22 s on 8 vCPUs (AMD EPYC).", "r²SCAN+rVV10 single point of a molecule in our DFT code, with a search for lower electronic states (11 atoms): 31 s on 8 vCPUs (AMD EPYC).", "r²SCAN+rVV10 search for saddles and their ends in our DFT code, with the learned potential PET-MAD choosing the steps (313 atoms): 5,382 s on 32 vCPUs (AMD EPYC).", "rev-vdW-DF2 single point of a molecule in our DFT code, with a search for lower electronic states (11 atoms): 13 s on 8 vCPUs (AMD EPYC).", "RPBE single point of a molecule in our DFT code, with a search for lower electronic states (11 atoms): 8 s on 8 vCPUs (AMD EPYC).", "HSE06-D3(BJ) single point of a molecule in our DFT code, with a search for lower electronic states (11 atoms): 28 s on 8 vCPUs (AMD EPYC).", "rev-vdW-DF2 single point in our DFT code, with a search for lower electronic states (302 atoms): 526 s on 32 vCPUs (AMD EPYC).", "RPBE single point in our DFT code, with a search for lower electronic states (302 atoms): 393 s on 32 vCPUs (Intel Xeon).", "HSE06-D3(BJ) single point in our DFT code, with a search for lower electronic states (302 atoms): 43 s on one H200.", "rev-vdW-DF2 single points on 3 structures in our DFT code, with a search for lower electronic states (313 atoms): 1,630 s on 32 vCPUs (Intel Xeon).", "RPBE single points on 3 structures in our DFT code, with a search for lower electronic states (313 atoms): 984 s on 32 vCPUs (AMD EPYC).", "HSE06-D3(BJ) single points on 3 structures in our DFT code, with a search for lower electronic states (313 atoms): 180 s on one H200.", "r²SCAN+rVV10 force constants by finite differences in our DFT code (313 atoms): 6,497 s on 16 vCPUs (AMD EPYC).", "r²SCAN+rVV10 force constants by finite differences in our DFT code (11 atoms): 328 s on 8 vCPUs (AMD EPYC).", "r²SCAN+rVV10 force constants by finite differences in our DFT code, 3 runs (302 to 313 atoms): 2,701 to 7,246 s each on 32 vCPUs (AMD EPYC)."]}